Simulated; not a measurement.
{"formula": "Sr2MgBiP", "space_group": "Cmc2_1", "property": "dielectric response", "method": {"name": "r²SCAN perturbation theory for the field, and r²SCAN+rVV10 finite displacements for the vibrations, at 0 K", "program": "dft", "known_error": "In our tests against measurements, in r²SCAN, electronic permittivities of main-group and closed-shell compounds were typically 4% too high (65 crystals), and static ones under 20 were 4% off (85, mostly measured at room temperature)."}, "notes": ["In our tests on crystals that have gaps under 1.5 eV and no Pb or Bi, the electronic permittivity was up to 40% off.", "The indices and the reflectance, at normal incidence, hold well below the gap and above the vibrations, and the polarisability is by Clausius and Mossotti's relation. A single permittivity is a mean over directions, and the single index and the reflectance follow from the mean electronic permittivity. The principal indices are listed lowest first, and the birefringence is their spread.", "Tensors have x along a and y in the plane of a and b, and a Born tensor is that of the atom at its site's listed position, with a row for each direction of the field. An element's sites are numbered in the structure's order.", "The listed frequencies are harmonic, at Γ and transverse, with each degenerate set given once. Stability away from Γ wasn't calculated.", "The static permittivity is for a cell that keeps its shape, so it leaves out any part from a piezoelectric strain.", "The values leave out spin–orbit coupling.", "The remaining notes are on the crystal's structure and ground state.", "Without spin–orbit coupling, the gap in r²SCAN+rVV10 of a compound of Pb, Bi or Po can be far wider than the real one, as it is in PbTe and Bi₂Te₃.", "With spin–orbit coupling a gap in r²SCAN+rVV10 is usually too narrow, so it needn't be nearer the real one than the gap without."], "values": {"static_permittivity": 16.6, "electronic_permittivity": 8.52, "ionic_permittivity": 8.05, "refractive_index": 2.92, "principal_refractive_indices": [2.857, 2.924, 2.972], "birefringence": 0.115, "reflectance_below_the_gap": 0.24, "electronic_polarisability_Å3_per_formula_unit": 25.8, "static_permittivity_tensor": [[16.5, 0, 0], [0, 17.2, 0], [0, 0, 16.1]], "electronic_permittivity_tensor": [[8.83, 0, 0], [0, 8.55, 0], [0, 0, 8.16]], "born_charges_e": [{"site": "Sr1", "mean": 2.06, "tensor": [[2.37, 0, 0], [0, 1.76, -0.16], [0, -0.23, 2.06]]}, {"site": "Sr2", "mean": 2.47, "tensor": [[2.25, 0, 0], [0, 2.85, -0.24], [0, -0.35, 2.3]]}, {"site": "Mg", "mean": 1.64, "tensor": [[1.87, 0, 0], [0, 1.58, -0.19], [0, 0.03, 1.47]]}, {"site": "Bi", "mean": -2.74, "tensor": [[-2.81, 0, 0], [0, -2.93, -0.05], [0, 0, -2.48]]}, {"site": "P", "mean": -3.43, "tensor": [[-3.67, 0, 0], [0, -3.26, 0.41], [0, 0.33, -3.34]]}], "infrared_active_frequencies_cm-1": [53, 68, 71, 72, 90, 92, 98, 109, 110, 128, 130, 136, 141, 182, 191, 194, 207, 208, 244, 271, 272, 276], "permittivity_that_each_adds": [0.13, 0.2, 0.96, 0.29, 0.02, 0.04, 0.65, 1.26, 0.26, 0.06, 0.58, 0.01, 0.07, 0.36, 0.0, 1.3, 0.76, 0.13, 0.28, 0.27, 0.11, 0.31], "other_optical_frequencies_cm-1": [58, 84, 105, 194, 275], "highest_polar_longitudinal_frequency_cm-1": 298}, "structure": {"cell": {"a": 4.61, "b": 17.952, "c": 7.298}, "sites": [["Sr", "4a", 0, 0.0231, 0], ["Sr", "4a", 0, 0.1891, 0.2818], ["Mg", "4a", 0, 0.4083, 0.1444], ["Bi", "4a", 0, 0.1749, 0.7551], ["P", "4a", 0, 0.4454, 0.7905]], "relaxed_in": "r²SCAN+rVV10", "starting_structure": "a calculated one from the Open Quantum Materials Database"}, "ground_state": {"method": "r²SCAN+rVV10", "program": "dft", "energy_above_hull_meV_per_atom": 68, "magnetic_order": "none"}, "notes_on_the_results": {"notes": ["Of the 8.05 that the ions add to the mean permittivity, 1.30 comes from the vibration at 194 cm⁻¹ (kinetic energy 81% P and 18% Sr), 1.26 from that at 109 cm⁻¹ (61% Sr and 39% Bi) and 0.96 from that at 71 cm⁻¹ (61% Sr and 37% Bi). The lowest vibration that adds 0.1 or more is at 53 cm⁻¹ (82% Bi and 16% Sr), and adds 0.13. The polar vibrations' mean frequency, weighted by what each adds and taken over inverse squares, is 110 cm⁻¹.", "The lowest optical vibration's kinetic energy is 82% Bi and 16% Sr, and the highest one's 92% Mg."]}, "run_times": {"this_property": ["r²SCAN+rVV10 finite-difference Γ-point phonons with their ground state (10 atoms, 120 k-points): 10 min on 16 vCPUs (AMD EPYC).", "r²SCAN DFPT permittivity and Born charges with their ground state (10 atoms, 120 k-points, 1,152-point k-mesh for the field's response in a reduced basis): 8.1 min on 16 vCPUs (AMD EPYC).", "Together these used 4.8 vCPU-hours."]}}